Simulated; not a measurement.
{"material": "A free film of monoclinic (P2₁/c) ZrO2 with (-111) faces, 5 layers of cations thick, with its lattice free, bare", "series": ["A free film of monoclinic (P2₁/c) ZrO2 with (-111) faces, 5 layers of cations thick, bare. What changes is the strain.", "A free film of a compound in the phase monoclinic (P2₁/c) with (-111) faces, 5 layers of cations thick, with its lattice free, bare. What changes is the compound.", "A free film of monoclinic (P2₁/c) ZrO2 with (-111) faces, with its lattice free, bare. What changes is the thickness.", "A free film of ZrO2 with faces that come from the fluorite cube's {111}, 5 layers of cations thick, with its lattice free, bare. What changes is the phase and its face."], "method": "Plane-wave PAW DFT in VASP 6.6.1, with static nuclei and a 600 eV cutoff, on a neutral periodic film of Zr20O40 with 14 Å of vacuum and a dipole correction. It was cut from the crystal's r²SCAN+rVV10 structure (indexed on a cell of 5.130, 5.234 and 5.291 Å at 90.0°, 99.1° and 90.0°), with a face of 6.760 × 7.328 Å at 63.6°. Energies are on a 1×2 k-mesh that is shifted off Γ. Levels are on a 2×2 one with Γ, which can miss a band's edge, and so are HSE06's energies, as differences from r²SCAN+rVV10's. One-shot HSE06 is HSE06's energy and levels on r²SCAN+rVV10's orbitals, without self-consistency. There is no vibrational energy, substrate or electrode. It began as the film that was found at that lattice with the help of the learned potential PET-MAD, whose search is in its own record, and r²SCAN+rVV10 then relaxed its atoms and its face's cell, with steps from PET-MAD. Areas are those before that, and its bonds are compared with the crystal's with that strain undone. Every atom was free, with no symmetry. The other functionals' values are single points on that structure and on its crystal's. By our own marks, a film keeps its phase if at most a twentieth of its middle layers' bonds break, as few are new, and as vectors they lie within 0.42 Å of the crystal's on average. A bond that moves by over 1.2 Å counts as broken.", "known_errors": ["r²SCAN+rVV10's bare surface energies, as means over Wulff shapes, against 17 measured on oxides, nearly all by calorimetry on powders: 28% off on average (our mark is 25%), and 7 are too large in size; the changes between them are 79% off (mark 50%), and 37 of 49 go the right way. This missed our marks. The measurements disagree too: monoclinic ZrO2 has 3.45 J/m² by its heat of solution (Radha et al., 2009), and 1.93 by that of adsorbing water (Drazin and Castro, 2015).", "r²SCAN+rVV10's shifts of the outer atoms, against 18 from diffraction on TiO2, Al2O3, MgO and ZnO: 64% off on average (our mark is 40%), and 12 are too large in size; 16 of 18 have the right sign. This missed our marks.", "The crystals' ionisation energies in HSE06, one-shot or self-consistent, against 9 from photoemission on oxides and GaN: 7% off on average (our mark is 10%), and 3 are too large in size; the changes between them are 71% off (mark 50%), and 24 of 27 go the right way. This missed our marks.", "A search with twice the effort, from another seed, found a lower form, by over 0.02 J/m², in 0 of 40 bare films that keep their phase. The largest gain was 0.00 J/m², or 0% of their mean surface energy.", "The records give the forms so found, but a film with no such start may have missed as much.", "In PBEsol, Quantum ESPRESSO's energies for each area differ from VASP's by 1.1% on average, in 82 of our bare films.", "On average over the 319 of our bare ZrO2 films that had both, one-shot HSE06 differs from self-consistent HSE06 by 0.2% in the energy for each area, +0.05 eV (+0.6%) in the ionisation energy and +0.12 eV (+2.4%) in the gap."], "thickness_at_the_crystal's_density_nm": 1.58, "r²SCAN+rVV10_phase": "Of the 50 bonds that its middle has as cut, it has broken 0, and it has made 0 new. As vectors they lie 0.03 Å from the crystal's. The coordination there is 6.8. So it keeps its phase.", "energies": {"about": "The film's energy over that of its crystal, for the area of its two faces, so it's their mean.", "surface_energy_J_per_m2": {"r²SCAN+rVV10": 1.333, "r²SCAN": 1.124, "PBEsol": 1.034, "LDA": 1.205, "one-shot HSE06": 1.01, "spread_as_percent_of_the_main_value": 24}, "the_compound's_usual_phase": "monoclinic (P2₁/c)", "the_film's_energy_over_that_phase's_crystal_meV_per_cation": {"r²SCAN+rVV10": 369.3, "r²SCAN": 311.4, "PBEsol": 286.5, "LDA": 333.7, "one-shot HSE06": 279.7}}, "r²SCAN+rVV10_stress": {"principal_strains_percent": [-0.32, -1.46], "energy_gained_by_freeing_the_lattice_meV_per_cation": 8.2}, "levels_eV": {"the_top's_vacuum_over_the_bottom's": {"r²SCAN+rVV10": 0.0, "r²SCAN": 0.0, "PBEsol": 0.0, "LDA": 0.0}, "about_the_edges": "Against the vacuum beside each face. The film's own edges are its last filled and first empty levels, wherever in the film they lie. The crystal's edges are those of the bulk, placed by the mean potential at the middle layers' cations, so they leave out surface states and confinement.", "the_film's_own_edges": {"r²SCAN+rVV10": {"top": {"ionisation_energy": 6.91, "electron_affinity": 3.01}, "bottom": {"ionisation_energy": 6.91, "electron_affinity": 3.01}, "gap": 3.9}, "one-shot HSE06": {"top": {"ionisation_energy": 7.66, "electron_affinity": 2.57}, "bottom": {"ionisation_energy": 7.66, "electron_affinity": 2.57}, "gap": 5.08}}, "the_crystal's_edges": {"r²SCAN+rVV10": {"top": {"ionisation_energy": 7.16, "electron_affinity": 3.01}, "bottom": {"ionisation_energy": 7.16, "electron_affinity": 3.01}, "gap": 4.15}, "one-shot HSE06": {"top": {"ionisation_energy": 7.89, "electron_affinity": 2.58}, "bottom": {"ionisation_energy": 7.89, "electron_affinity": 2.58}, "gap": 5.31}}}, "r²SCAN+rVV10_structure": {"about": "Coordinations are Hoppe's effective ones, with their weighted bond lengths. An anion's charge is Bader's, with its hydrogens'. A face's anions are those down to 1.2 Å under its outer layer of cations.", "space_group_within_0.05_A": "P-1", "its_cut_leaves_two_like_faces": true, "the_crystal": {"coordination": 6.7, "bond_A": 2.143, "bader_charge_e": 2.68, "anions": ["4 O on 3 cations at 2.10 Å, -1.31 e", "4 O on 4 cations at 2.21 Å, -1.36 e"]}, "layers_of_cations_from_the_top": {"coordination": [5.8, 6.8, 6.8, 6.8, 5.8], "bond_A": [2.116, 2.138, 2.137, 2.138, 2.116], "bader_charge_e": [2.64, 2.67, 2.67, 2.67, 2.64]}, "spacings_between_them_A": [3.192, 3.184, 3.185, 3.193], "their_changes_from_the_crystal's_percent": [1.0, 0.8, 0.8, 1.0], "each_face's_anions_and_any_foreign_ones_inside": {"top": ["1 O on 2 cations at 1.97 Å, -1.20 e", "4 O on 3 cations at 2.14 Å, -1.33 e", "2 O on 4 cations at 2.19 Å, -1.36 e"], "bottom": ["1 O on 2 cations at 1.97 Å, -1.20 e", "4 O on 3 cations at 2.14 Å, -1.33 e", "2 O on 4 cations at 2.19 Å, -1.36 e"]}, "cell_A": [[6.663, 0.011, 0.0], [3.219, 6.548, 0.0], [0.0, 0.0, 29.2]], "fractional_positions": {"O": "0.7732 0.2228 0.7605; 0.1486 0.3566 0.7462; 0.6812 0.8696 0.7425; 0.3831 0.5391 0.7316; 0.1109 0.8993 0.7186; 0.7927 0.5433 0.6937; 0.3453 0.0689 0.6865; 0.6903 0.2065 0.6744; 0.0951 0.6027 0.6532; 0.4487 0.7198 0.6399; 0.0014 0.2467 0.6318; 0.6912 0.8939 0.6182; 0.4080 0.2699 0.5993; 0.0975 0.9147 0.5865; 0.6520 0.4434 0.5786; 0.0081 0.5691 0.5662; 0.4038 0.9572 0.5433; 0.7552 0.0883 0.5303; 0.3123 0.6133 0.5226; 0.9982 0.2618 0.5093; 0.7179 0.6335 0.4907; 0.4036 0.2820 0.4774; 0.9608 0.8071 0.4698; 0.3123 0.9379 0.4568; 0.7077 0.3264 0.4339; 0.0637 0.4520 0.4214; 0.6183 0.9806 0.4136; 0.3078 0.6254 0.4007; 0.0246 0.0015 0.3820; 0.7140 0.6487 0.3682; 0.2669 0.1757 0.3601; 0.6208 0.2923 0.3468; 0.0244 0.6899 0.3256; 0.3700 0.8269 0.3136; 0.9225 0.3526 0.3063; 0.6040 0.9967 0.2812; 0.3320 0.3570 0.2685; 0.0338 0.0263 0.2575; 0.5666 0.5392 0.2538; 0.9419 0.6729 0.2395", "Zr": "0.5131 0.2127 0.7304; 0.0274 0.6554 0.7210; 0.4681 0.7640 0.7112; 0.9784 0.2149 0.7109; 0.8112 0.5793 0.6209; 0.3298 0.0344 0.6128; 0.7682 0.1322 0.6060; 0.2934 0.5809 0.5966; 0.1172 0.9492 0.5118; 0.6410 0.3956 0.5029; 0.0751 0.4998 0.4972; 0.5988 0.9462 0.4883; 0.4224 0.3145 0.4035; 0.9475 0.7630 0.3940; 0.3859 0.8611 0.3873; 0.9044 0.3160 0.3791; 0.7364 0.6812 0.2891; 0.2470 0.1317 0.2888; 0.6878 0.2404 0.2790; 0.2019 0.6832 0.2696"}}, "run_times": ["a crystal's r²SCAN+rVV10 relaxation in VASP, with steps from PET-MAD (12 atoms): 274 s on 16 vCPUs (AMD EPYC).", "a search of the faces with the learned potential PET-MAD, 2 runs (60 atoms): 151 to 247 s each on 16 vCPUs (AMD EPYC).", "a film's r²SCAN+rVV10 relaxation in VASP, with steps from PET-MAD, 2 runs (60 atoms): 602 to 1,351 s each on 16 vCPUs (AMD EPYC).", "relaxations with the learned potential PET-MAD (60 atoms): 57 s on 8 vCPUs (AMD EPYC).", "a film's single points in VASP, in r²SCAN+rVV10, r²SCAN, PBEsol and the LDA, with Bader's charges by critic2 (60 atoms): 2,023 s on 16 vCPUs (AMD EPYC).", "a film's one-shot HSE06 single point in VASP, after one in r²SCAN+rVV10 (60 atoms): 1,244 s on 16 vCPUs (AMD EPYC).", "a crystal's single points in VASP, in r²SCAN+rVV10, r²SCAN, PBEsol and the LDA, with Bader's charges by critic2 (12 atoms): 253 s on 8 vCPUs (AMD EPYC).", "a crystal's one-shot HSE06 single point in VASP, after one in r²SCAN+rVV10, 2 runs (12 atoms): 197 to 276 s each on 8 vCPUs (AMD EPYC).", "a crystal's single points in VASP, in r²SCAN+rVV10, r²SCAN, PBEsol and the LDA, with Bader's charges by critic2 (12 atoms): 179 s on 16 vCPUs (AMD EPYC)."]}